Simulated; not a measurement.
{"formula": "BaCuAs", "space_group": "P6_3/mmc", "property": "Seebeck coefficient against doping and temperature", "of": {"carriers": "holes"}, "method": {"name": "Boltzmann equation at a constant relaxation time, on r²SCAN's bands with spin–orbit coupling and without rVV10", "program": "The DFT code and BoltzTraP2 26.3.1", "known_error": "In our tests on six undoped semimetals at 300 K, it had the wrong sign in four, and missed the measured coefficients by 9 to 177 μV/K. In later tests with the DFT code on ScAs and WSi₂, whose bands overlap by over 1 eV, it had the right signs, and missed their small coefficients by up to 7 μV/K. Our only test on a doped crystal whose bands overlap by over 0.1 eV in r²SCAN was Cu₃SbSe₄, which is really a semiconductor, and there it missed measured coefficients by up to 340 μV/K. Our checks add no k-points between the lines that a note describes, so a value can occasionally be off by several times what they show, above all where many bands cross near an edge, as in a supercell."}, "notes": ["Each mass is that of one parabolic band with as many holes and the same conductivity or Seebeck coefficient. Those are of the holes alone, and count the undoped crystal's own among them.", "The values without an axis are for grains of all orientations side by side.", "While one sign of carrier conducts, the coefficient depends on how the relaxation time changes with energy, and not on its length. The second set of values has scattering in proportion to the density of states, which in doped crystals missed measurements by more, nearly always falling short, and sometimes had the wrong sign. Among undoped semimetals it had the measured sign in CoSi, NbP, NbAs, TaAs and ScAs, but on r²SCAN's bands not in Fe₂VAl.", "Doping only moves the Fermi level in the static crystal's bands, which is crude at 10²¹ per cm³. Phonon drag and polarons are left out, and whether the crystal can be so doped or so heated isn't calculated."], "caution": "Some of these results are doubtful; see the notes after them.", "structure": {"cell": {"a": 4.315, "c": 9.19}, "sites": [["Ba", "2a", 0, 0, 0], ["Cu", "2c", "1/3", "2/3", 0.25], ["As", "2d", "1/3", "2/3", 0.75]], "relaxed_in": "r²SCAN+rVV10", "starting_structure": "a calculated one from the Materials Project"}, "values": {"net_doping_per_cm3": [1e+18, 1e+19, 1e+20, 1e+21], "seebeck_coefficient_microvolt_per_K": {"300 K": [-2, 0, 18, 20], "600 K": [4, 7, 30, 45], "900 K": [9, 11, 32, 67]}, "seebeck_coefficient_with_scattering_by_density_of_states_microvolt_per_K": {"300 K": [26, 28, 43, -16], "600 K": [40, 40, 45, -15], "900 K": [39, 39, 40, -3]}, "seebeck_coefficient_by_axis_microvolt_per_K": {"a": {"300 K": [8, 9, 26, 21], "600 K": [19, 22, 43, 47], "900 K": [26, 28, 48, 71]}, "c": {"300 K": [-57, -57, -41, -5], "600 K": [-85, -84, -66, -7], "900 K": [-100, -99, -89, -14]}}, "conductivity_over_relaxation_time_1e18_per_ohm_m_s": {"300 K": [15, 15, 16, 56], "600 K": [18, 18, 19, 55], "900 K": [23, 23, 23, 53]}, "conductivity_over_relaxation_time_by_axis_1e18_per_ohm_m_s": {"a": {"300 K": [19, 19, 21, 80], "600 K": [23, 23, 25, 79], "900 K": [29, 29, 31, 77]}, "c": {"300 K": [6.8, 6.6, 5.1, 6.9], "600 K": [8.0, 7.8, 6.5, 6.6], "900 K": [9.4, 9.3, 8.1, 6.3]}}, "undoped_seebeck_coefficient_microvolt_per_K": {"300 K": -2, "600 K": 4, "900 K": 8}, "undoped_seebeck_coefficient_with_scattering_by_density_of_states_microvolt_per_K": {"300 K": 26, "600 K": 39, "900 K": 39}, "undoped_seebeck_coefficient_by_axis_microvolt_per_K": {"a": {"300 K": 8, "600 K": 19, "900 K": 26}, "c": {"300 K": -57, "600 K": -85, "900 K": -100}}, "undoped_conductivity_over_relaxation_time_1e18_per_ohm_m_s": {"300 K": 15, "600 K": 18, "900 K": 23}, "undoped_conductivity_over_relaxation_time_by_axis_1e18_per_ohm_m_s": {"a": {"300 K": 19, "600 K": 23, "900 K": 29}, "c": {"300 K": 6.8, "600 K": 8.0, "900 K": 9.4}}, "undoped_carriers_of_each_sign_per_cm3": {"300 K": 9.2e+19, "600 K": 1.2e+20, "900 K": 1.7e+20}, "fermi_level_below_the_valence_band_top_eV": {"300 K": [0.18, 0.18, 0.22, 0.54], "600 K": [0.18, 0.19, 0.22, 0.52], "900 K": [0.19, 0.2, 0.23, 0.5]}, "conductivity_mass_in_electron_masses": {"300 K": [0.29, 0.29, 0.3, 0.51], "600 K": [0.31, 0.32, 0.33, 0.52], "900 K": [0.35, 0.35, 0.36, 0.53]}, "seebeck_mass_in_electron_masses": {"300 K": [0.51, 0.51, 0.53, 0.67], "600 K": [0.54, 0.54, 0.56, 0.76], "900 K": [0.58, 0.58, 0.6, 0.81]}, "highest_power_factor_over_relaxation_time_1e10_W_per_m_K2_s": {"300 K": 3.5, "600 K": 11, "900 K": 24}, "doping_at_that_power_factor_per_cm3": {"300 K": 3e+20, "600 K": 1e+21, "900 K": 1e+21}, "seebeck_coefficient_at_that_power_factor_microvolt_per_K": {"300 K": 36, "600 K": 45, "900 K": 67}, "overlap_of_these_bands_eV": 0.25}, "ground_state": {"method": "r²SCAN+rVV10", "program": "dft", "energy_above_hull_meV_per_atom": 0, "magnetic_order": "none"}, "notes_on_the_results": {"notes": ["The undoped crystal's own electrons and holes change the coefficient by 10 μV/K or more up to 10²⁰ per cm³ at 300 K, up to 10²⁰ at 600 K and up to 10²⁰ at 900 K, and the second set's often at heavier doping and lower temperature too. Those values, of which some even have their sign reversed, hang on the overlap, and on giving electrons and holes the same relaxation time. r²SCAN can close a real gap. HSE06 gives these bands a gap of 0.10 eV.", "The bands have an overlap of 0.25 eV, against an overlap of 0.22 eV without spin–orbit coupling. A narrow gap or an overlap can change much with the method, and these results with it.", "Within 0.3 eV of their top, the valence bands have maxima at Γ (one valley) and at Γ (one valley, 0.06 eV lower).", "The sums count the calculated bands' states within 1.2 eV of the band edges, with BoltzTraP2's limit on the Fermi function's argument (fd._FD_XMAX) set to 60. For the second set, our script finds the mean squared velocity at each energy in bins of 0.005 meV, on up to eight randomly shifted k-meshes.", "BoltzTraP2 interpolated the bands from 507 k-points that symmetry leaves distinct, and misses further points near the edges by about 2 meV. The crystal's lattice planes lie up to 9.2 Å apart, so each k-point near a band edge was put on a line of 16 across the zone, at right angles to those planes. As a check, the sums were repeated with lines of half as many, and with a Fourier series that is smoother from one line to the next, and on a coarser mesh of the interpolated bands, each time with other random shifts. That changes the given tables of Seebeck coefficients and conductivities by 5% or less, with a coefficient's size taken as at least 86 μV/K and at most 500.", "If the real crystal has a gap, even HSE06 may leave it too narrow or closed, since the structure was relaxed without one, which can move the bonds that set it.", "The undoped values hang on the overlap, and the coefficient above all on the assumption that electrons and holes have the same relaxation time. At 300 K the two sets disagree even in its sign, so the bands alone don't settle it.", "The highest power factor is sought among the dopings of 10¹⁷ to 10²¹ per cm³ that give the coefficient the carriers' own sign, and leave the Fermi level within 0.5 eV of the overlap. At 600 and 900 K it is still rising at one of those limits. At 300, 600 and 900 K its coefficient is under 100 μV/K in size, so the carriers' own conduction of heat would leave a poor thermoelectric."]}, "run_times": {"this_property": ["r²SCAN single point, 2 runs (6 atoms): 6 s (81 k-points) and 19 s (864 k-points) on 4 vCPUs (AMD EPYC).", "r²SCAN single point with band energies, 2 runs (6 atoms, 405 k-points): 13 s (bands at 8 k-points) and 21 s (bands at 128 k-points) on 4 vCPUs (AMD EPYC).", "r²SCAN single point with band energies (6 atoms, 405 k-points, bands at 380 k-points): 12 s on 16 vCPUs (AMD EPYC).", "r²SCAN+SOC single point with band energies, 4 runs (6 atoms, 500 k-points): from 14 s (bands at 36 k-points) to 20 s (bands at 102 k-points) on 16 vCPUs (AMD EPYC), summing to 70 s.", "r²SCAN+SOC single point with band energies (6 atoms, 500 k-points, bands at 236 k-points): 82 s on 4 vCPUs (Intel Xeon).", "BoltzTraP2, band interpolation and Boltzmann transport, 4 runs (6 atoms, 7 bands): from 21 s to 55 s (both of those: 507 irreducible k-points) on 4 vCPUs (AMD EPYC), summing to 2.5 min.", "BoltzTraP2, band interpolation and search for valleys (6 atoms, 7 bands, 277 irreducible k-points): 11 s on 4 vCPUs (Intel Xeon).", "Together these used 42 vCPU-minutes."]}}